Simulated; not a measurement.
{"formula": "SrAl12O19", "space_group": "P6_3mc", "property": "band gap", "method": {"name": "HSE06, without phonons or spin–orbit coupling, but for the values that name the coupling", "program": "dft"}, "values": {"band_gap_eV": 6.54, "gap_type": "direct", "valence_top_at": "Γ", "conduction_bottom_at": "Γ", "least_direct_gap_eV": 6.54, "band_gap_with_spin_orbit_eV": 6.54}, "measured": ["Measured on SrAl12O19 (magnetoplumbite, P63/mmc): band gap 7.6 eV (approximate)."], "structure": {"cell": {"a": 5.567, "c": 22.023}, "sites": [["Sr", "2b", "1/3", "2/3", 0.0002], ["Al", "2a", 0, 0, 0.0132], ["Al", "2a", 0, 0, 0.2527], ["Al", "2b", "1/3", "2/3", 0.2807], ["Al", "2b", "1/3", "2/3", 0.4433], ["Al", "2b", "1/3", "2/3", 0.5621], ["Al", "2b", "1/3", "2/3", 0.7245], ["Al", "6c", 0.1676, 0.8324, 0.8612], ["Al", "6c", 0.1693, 0.8307, 0.1445], ["O", "2a", 0, 0, 0.1027], ["O", "2a", 0, 0, 0.3989], ["O", "2b", "1/3", "2/3", 0.1981], ["O", "2b", "1/3", "2/3", 0.8068], ["O", "6c", 0.1546, 0.8454, 0.7001], ["O", "6c", 0.1555, 0.8445, 0.3035], ["O", "6c", 0.1809, 0.8191, 0.5036], ["O", "6c", 0.4976, 0.5024, 0.1047], ["O", "6c", 0.4979, 0.5021, 0.9007]], "relaxed_in": "r²SCAN", "starting_structure": "a calculated one from the Alexandria database"}, "ground_state": {"method": "r²SCAN", "program": "dft", "energy_above_hull_meV_per_atom": 0, "band_gap_eV": 5.55, "magnetic_order": "none"}, "notes_on_the_results": {"notes": ["Spin–orbit coupling doesn't change the gap in r²SCAN on this structure, and so is taken not to change HSE06's."], "on_the_method": {"known_error": "In our tests on 19 crystals other than halides to which it gave over 6 eV, HSE06 missed the measured gap, mostly an edge of absorption, by 0.65 eV on average, and was usually too narrow."}}, "run_times": {"this_property": ["HSE06 single point with band energies (64 atoms, 16 k-points, bands at 4 k-points): 1.9 min on 16 vCPUs (AMD EPYC).", "r²SCAN+SOC single point with band energies (64 atoms, 16 k-points, with a search for the band edges over many further k-points): 2.6 min on 16 vCPUs (AMD EPYC).", "Together these used 73 vCPU-minutes.", "Of these, the runs added for a study of the band edges with spin–orbit coupling (methods run: r²SCAN+SOC) used 42 vCPU-minutes.", "A calculation may also rest on runs that weren't added for it."]}}